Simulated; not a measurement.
{"series": "on bare Ir(111): MMe₃ dissociates at its bond to Me", "what_changes": "the central atom M", "about": "These values are gathered from the members' own records, and the series may have further members that aren't given here. A pair of members is compared in the methods that have both. The methods disagree on it if two put it in opposite orders, each by more than any stated margin, and it's otherwise too close to tell if one is within that margin. Signs are counted likewise. A percentage is null where the mean size is within the margin. Agreement between methods doesn't show that they're right.", "quantities": [{"quantity": "the largest rise on the whole way from the reactants to the products, any desorption included, in eV", "methods_and_checks": ["Plane-wave PAW DFT on slabs in the DFT code, with no zero-point terms. A learned potential proposed the structures, r²SCAN+rVV10 converged them, and any other method is a single point on those. This sort of step missed our check against measurements. Against 10 barriers from the gas to the dissociation of H₂, CH₄ and NH₃ on elemental metals, derived from experiments, r²SCAN+rVV10 was off by 0.34 eV on average (55% of their mean size), and too low in 9. Of 24 differences over 0.3 eV between those cases, r²SCAN+rVV10 had the right sign in 24, and was off by 0.26 eV (35%) on average. Most of the references are for a rigid face, where ours relaxes. That of H₂ on Ru is on the way in from the gas, where ours is a later saddle. No precursor was checked. RPBE has no dispersion term, so can put a state that dispersion binds, as it does a large adsorbed molecule, far too high. The methods' agreement is therefore also counted without it."], "members": [{"member": "Ga", "note": "No saddle was found.", "r²SCAN+rVV10": 0.0}, {"member": "In", "note": "No saddle was found.", "r²SCAN+rVV10": 0.0}]}, {"quantity": "the reaction energy, in eV", "methods_and_checks": ["Plane-wave PAW DFT on slabs in the DFT code, with no zero-point terms. A learned potential proposed the structures, r²SCAN+rVV10 converged them, and any other method is a single point on those. This sort of step missed our check against measurements. Against 10 barriers from the gas to the dissociation of H₂, CH₄ and NH₃ on elemental metals, derived from experiments, r²SCAN+rVV10 was off by 0.34 eV on average (55% of their mean size), and too low in 9. Of 24 differences over 0.3 eV between those cases, r²SCAN+rVV10 had the right sign in 24, and was off by 0.26 eV (35%) on average. Most of the references are for a rigid face, where ours relaxes. That of H₂ on Ru is on the way in from the gas, where ours is a later saddle. No precursor was checked. RPBE has no dispersion term, so can put a state that dispersion binds, as it does a large adsorbed molecule, far too high. The methods' agreement is therefore also counted without it."], "members": [{"member": "Ga", "r²SCAN+rVV10": -2.32, "rev-vdW-DF2": -1.98, "RPBE": -0.65}, {"member": "In", "r²SCAN+rVV10": -2.81, "rev-vdW-DF2": -2.42, "RPBE": -1.07}], "agreement": {"margin": 0.03, "all methods but RPBE": {"on_each_member's_sign": {"agree": 2, "disagree": 0}, "on_each_pair's_order": {"agree": 1, "disagree": 0}}, "all methods": {"on_each_member's_sign": {"agree": 2, "disagree": 0}, "on_each_pair's_order": {"agree": 1, "disagree": 0}}, "rev-vdW-DF2 against r²SCAN+rVV10": {"on_each_member's_sign": {"agree": 2, "disagree": 0}, "on_each_pair's_order": {"agree": 1, "disagree": 0}, "mean_difference": 0.365, "mean_absolute_difference_as_percent_of_the_mean_size": 14.2, "mean_absolute_difference_in_changes_between_members_as_percent_of_their_mean_size": 10.2}, "RPBE against r²SCAN+rVV10": {"on_each_member's_sign": {"agree": 2, "disagree": 0}, "on_each_pair's_order": {"agree": 1, "disagree": 0}, "mean_difference": 1.71, "mean_absolute_difference_as_percent_of_the_mean_size": 66.5, "mean_absolute_difference_in_changes_between_members_as_percent_of_their_mean_size": 14.3}}}]}